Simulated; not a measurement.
{"formula": "BaCoGe", "space_group": "Cmme", "property": "relaxed structure and formation energy", "method": {"name": "r²SCAN+rVV10", "program": "dft", "known_error": "On layered crystals in our tests, it missed measured formation enthalpies by 0.08 eV per atom and volumes by 1.9% on average. Its competing phases and elements may have used any of our builds. Put on one zero, their energies agreed within 0.13 meV per atom in nine of ten, but about one magnetic run in fifty ended in another state."}, "notes": ["A learned potential took the relaxation's first steps, and DFT finished it. No distortion of lower symmetry was looked for, except any that an order of spins or orbitals brings, so the crystal may be unstable against one.", "The hull is built from a list of measured and predicted phases of these elements, in the same method. Most of those were relaxed by a learned potential and then loosely by DFT, which in a few left the potential's cell as it was.", "In our tests the cohesive energies of 22 transition metals missed by 0.4 eV per atom on average, and a compound carries its elements' errors in proportion.", "The states at the Fermi level are averaged over about 0.1 eV.", "r²SCAN puts the magnetic metals Cr, Fe and Co too low in energy beside many of their compounds, so one that has been made can seem unstable, most of all where that element is among its competing phases. In our tests, the formation energies of CoSb, Co₂P, Zr₂Co, HfCo₂, FeGe, FeSi and Cr₃Si lay about 0.1 to 0.2 eV per atom above measured ones, but those of Pt's alloys with Cr or Fe (CrPt₃, FePt, FePt₃ and Fe₃Pt) lay about as far below.", "r²SCAN+rVV10 can give a metal moments that are too large, or that the real one lacks, and can choose the wrong order."], "structure": {"cell": {"a": 5.756, "b": 5.877, "c": 9.847}, "sites": [["Ba", "4g", 0, 0.25, 0.2863], ["Co", "4a", 0.25, 0, 0], ["Ge", "4g", 0, 0.25, 0.8804]], "relaxed_in": "r²SCAN+rVV10", "before_relaxation": {"source": "a calculated one from the Alexandria database", "space_group": "Cmcm", "cell": {"a": 4.042, "b": 20.249, "c": 4.065}, "sites": [["Ba", "4c", 0, 0.1071, 0.25], ["Co", "4c", 0, 0.7497, 0.25], ["Ge", "4c", 0, 0.3093, 0.25]]}}, "values": {"formation_energy_eV_per_atom": -0.357, "energy_above_hull_meV_per_atom": 138, "cohesive_energy_eV_per_atom": 4.12, "band_gap_eV": 0.0, "states_at_fermi_level_per_eV_per_atom": 0.49, "unenhanced_sommerfeld_coefficient_mJ_per_K2_per_mol_of_atoms": 1.15, "density_g_per_cm3": 5.36, "volume_Å3_per_atom": 27.76, "magnetic_order": "antiferromagnetic", "kind_of_order_is_decided_in_this_method": true, "net_moment_μB_per_formula_unit": 0.0, "dimensions_of_bonding": 2, "is_polar": false, "nearest_neighbours_Å": {"Co–Ge": 2.37, "Ba–Ge": 3.31}, "neighbours": {"Ba": "4 Ge (2 at 3.31 and 2 at 3.37 Å), 4 Co at 3.49 Å and 4 Ba at 4.11 Å [1 more Ge at 4.00 Å]", "Co": "4 Ge at 2.37 Å, 4 Co (2 at 2.88 and 2 at 2.94 Å) and 4 Ba at 3.49 Å", "Ge": "4 Co at 2.37 Å and 4 Ba (2 at 3.31 and 2 at 3.37 Å) [1 more Ba at 4.00 Å]"}, "shortest_distances_of_other_pairs_Å": {"Ge–Ge": 3.72}, "lowest_mixture_of_other_formulas": [{"formula": "BaGe", "space_group": "Cmcm", "share_of_atoms": 0.667, "formation_energy_eV_per_atom": -0.743, "structure_is_from": "the Materials Project"}, {"formula": "Co", "share_of_atoms": 0.333}], "energy_above_that_mixture_meV_per_atom": 138}, "notes_on_the_results": {"notes": ["The crystal's relaxation began in space group Cmcm with 6 atoms in the primitive cell, and didn't keep that symmetry.", "The strongest bonds, judged by their lengths, form layers, and the shortest contact between those is Ba–Ba at 5.10 Å.", "The formation energy is relative to bcc Ba, ferromagnetic fcc Co (lower in r²SCAN+rVV10 than its usual form) and diamond Ge.", "Another structure of this formula, one built by analogy with a form of BaNiGe, in space group Pnma, lies 1 meV per atom above the crystal, which counts as a tie, and its volume is about 8% smaller."]}, "run_times": {"relaxation_and_ground_state": ["The learned potential PET-OMat, first guess at the structure, which DFT may not use (6 atoms): 10 s on 4 vCPUs (AMD EPYC).", "r²SCAN+rVV10 single point, 11 runs (6 atoms): from 12 s (280 k-points, light settings) to 58 s (280 k-points, spin-polarised, light settings) on 4 vCPUs, summing to 4.9 min.", "r²SCAN+rVV10 single point, 15 runs (spin-polarised): from 9 s (6 atoms, 384 k-points, light settings) to 34 s (12 atoms, 192 k-points, light settings) on 16 vCPUs (AMD EPYC), summing to 4.9 min.", "r²SCAN+rVV10 relaxation, 9 runs (spin-polarised): from 19 s (6 atoms, 270 k-points, 5 steps) to 77 s (12 atoms, 120 k-points, 8 steps) on 16 vCPUs (AMD EPYC), summing to 6.4 min.", "r²SCAN+rVV10 single point with band energies (12 atoms, 280 k-points, bands at 364 k-points, spin-polarised): 85 s on 16 vCPUs (AMD EPYC).", "Together these used 3.7 vCPU-hours."]}}